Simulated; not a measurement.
{"formula": "Y3Au3Sb4", "space_group": "I-43d", "property": "point defect", "of": {"defect": "Au vacancy"}, "method": {"name": "r²SCAN supercell at one k-point, searched from several starting structures in PBEsol, corrected for its size, and set against HSE06's band edges", "program": "VASP 6.6.1, with our DFT code for the band edges and the permittivity, and pydefect 0.10.1 for the correction"}, "notes": ["Charges from +1 to −1 were calculated, in a supercell of 60 atoms whose images lie 9.9 Å apart. There, at one mean-value k-point, away from Γ, VASP relaxed five defect structures with PBEsol, and then, with r²SCAN, the best at each charge that the defect held. A relaxation stops, often at its first step in the second functional, once it is predicted to gain under 4 meV more in the first or 8 meV in the second, and that gain is counted. One that runs out of steps may have up to 50 meV left. The size correction (after Kumagai and Oba) uses a static permittivity of 31."], "caution": "The crystal's structure or ground state is in some doubt; see the notes after the results.", "structure": {"cell": {"a": 9.908}, "sites": [["Y", "12a", 0.375, 0, 0.25], ["Au", "12b", 0.875, 0, 0.25], ["Sb", "16c", 0.0867, 0.0867, 0.0867]], "relaxed_in": "r²SCAN", "starting_structure": "a measured one from the Crystallography Open Database"}, "values": {"host_band_gap_eV": 0.97, "stable_charges": [0, -1], "transition_levels": [{"charges": "0/-1", "above_valence_band_eV": 0.01, "below_conduction_band_eV": 0.96, "kind": "shallow acceptor"}], "formation_energy_with_fermi_level_at_valence_band_top_eV": {"0": 1.09, "-1": 1.11}, "formation_energy_with_fermi_level_in_mid_gap_eV": 0.62, "growth_for_these_energies": {"favours_the_defect": "most", "chemical_potentials_from_elements_at_0_K_eV": {"Au": -0.31}, "in_equilibrium_with": ["elemental Sb", "solid YSb from the Materials Project"]}, "opposite_growth": {"chemical_potentials_from_elements_at_0_K_eV": {"Au": -0.05}, "in_equilibrium_with": ["solid AuSb₂ from the Materials Project", "solid Y₃Au₉Sb from OQMD"], "adds_to_formation_energy_eV": 0.26}}, "ground_state": {"method": "r²SCAN", "program": "our DFT code", "energy_above_hull_meV_per_atom": 0, "magnetic_order": "none"}, "notes_on_the_results": {"notes": ["Aligned by the mean electrostatic potential, HSE06's valence-band top lies 0.16 eV below r²SCAN's, and its conduction-band bottom 0.02 eV above r²SCAN's, whose gap is 0.79 eV with the supercell's settings. These values leave out spin–orbit coupling, which narrows the ground state's gap by 0.07 eV. Unless it is said below, a deep level stays put while those edges move, so its depth changes by that edge's shift.", "The level (0/−1) is shallow: no deeper state of its hole was found by a search that began in PBEsol, and a hydrogen-like model with a calculated band mass of 0.85 free-electron masses binds it by roughly 0.012 eV.", "At a charge of −1, its 4 nearest Sb (at first 2.78 Å away) move about 0.15 Å inwards, and its 4 nearest Y (at first 3.03 Å away) move about 0.15 Å inwards.", "The remaining notes are on the crystal's structure and ground state.", "Without spin–orbit coupling, a narrow gap in r²SCAN of a compound of Sb, Te, Hg or Tl can be too wide as well as too narrow."], "on_the_method": {"known_error": "This sort of defect wasn't checked systematically, but donors' levels deeper than 0.1 eV were 0.4 eV from measured ones on average, and anion vacancies' 0.6 eV; formation energies were 0.5 eV off for Schottky and Frenkel pairs, nearly all in halides, and a like calculation of neutral oxygen vacancies was 0.8 eV off."}}, "run_times": {"this_property": ["Our DFT code, r²SCAN single point (20 atoms, 3×3×3 k-mesh): 10 s on 4 vCPUs (AMD EPYC).", "Our DFT code, HSE06 single point with band energies (20 atoms, 32 k-points, bands at 1 k-point): 2.7 min on 16 vCPUs (AMD EPYC).", "Our DFT code, r²SCAN single point with band energies (20 atoms, 32 k-points, bands at 4 k-points): 15 s on 4 vCPUs (AMD EPYC).", "Our DFT code, r²SCAN DFPT Γ-point phonons, permittivity and Born charges with their ground state (20 atoms, 4×4×4 k-mesh, further k-points of its own for the field's response): 4.9 min on 16 vCPUs (AMD EPYC).", "pydefect, finite-size charge corrections, 4 runs: 2 to 3 s each on 4 vCPUs (AMD EPYC), summing to 9 s.", "Its runs, timed or not, include those on the perfect crystal, and any on an element, but not those behind its hull of competing phases."]}}